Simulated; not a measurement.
{"formula": "MgNi2O4", "space_group": "I4_1/a", "property": "quasiparticle band gap", "method": {"name": "G₀W₀ from r²SCAN, without phonons or spin–orbit coupling, but for the values that name the coupling", "program": "VASP 6.6.1", "known_error": "In our tests on 16 magnetic insulators of 3d metals, G₀W₀ from r²SCAN missed the measured gap, mostly an optical one, by 0.35 eV on average and by 1.1 at worst, and was usually too narrow, but in one more, which r²SCAN leaves nearly without a gap, it was 2.3 eV too narrow."}, "notes": ["The d orbitals of Ni are filled as in the ground state, but neither r²SCAN nor G₀W₀ has a U.", "The least direct gap is taken within one spin.", "VASP gives the quasiparticle levels, in the ground state's magnetic order, and our own scripts extrapolate them in k-points and basis and interpolate them between k-points.", "Coordinates of k are in the reciprocal axes of the conventional cell.", "The remaining notes are on the crystal's structure and ground state.", "r²SCAN+U can choose the wrong magnetic order, or give one to a crystal that really has none."], "caution": "Some of these results are doubtful; see the notes after them.", "structure": {"origin_choice": 2, "cell": {"a": 5.871, "c": 8.061}, "sites": [["Mg", "4a", 0, 0.25, 0.125], ["Ni", "8d", 0, 0, 0.5], ["O", "16f", 0.0265, 0.0212, 0.7339]], "relaxed_in": "r²SCAN+U (U = 2.4 eV on Ni)", "starting_structure": "a calculated one from the Materials Project"}, "values": {"band_gap_eV": 0.72, "gap_type": "indirect", "valence_top_at": "Γ", "conduction_bottom_at": "near k = (0.71, 0.25, 0)", "least_direct_gap_eV": 1.04, "least_direct_gap_at": "near k = (0.22, 0.67, 0)", "numerical_error_eV": 0.11, "band_gap_with_spin_orbit_eV": 0.71, "band_gap_in_r²SCAN_eV": 0.21, "distance_between_the_two_spins'_valence_tops_eV": 0.7, "distance_between_the_two_spins'_conduction_bottoms_eV": 0.9, "quasiparticle_weight_at_valence_top": 0.66, "quasiparticle_weight_at_conduction_bottom": 0.65}, "ground_state": {"method": "r²SCAN+U", "program": "our DFT code", "energy_above_hull_meV_per_atom": 33, "band_gap_eV": 0.37, "magnetic_order": "ferromagnetic"}, "notes_on_the_results": {"notes": ["Both edges belong to the majority spin.", "The valence top of the majority spin lies 0.70 eV above the other spin's, and the conduction bottom of the majority spin lies 0.90 eV below the other spin's. The two bottoms lie 1.43 eV apart in r²SCAN+U and 0.87 eV apart in r²SCAN.", "By their charge within the atoms' spheres, at the nearest k-points that were calculated, the states at the top are 52% O p and 39% Ni d, and those at the bottom 51% Ni d and 35% O p. Those at the other spin's bottom are 70% Ni d. In these runs r²SCAN's own gap is 0.21 eV. The electrons' permittivity ε∞, in the RPA on r²SCAN's orbitals, is 6.3 on the finest mesh, and 7.5 on the one before. The quasiparticles' weights Z are 0.66 at the top and 0.65 at the bottom.", "Convergence: meshes of 4 and 8 k-points, with the screening and the empty bands cut off at 100 eV, put the two edge states 1.10 eV apart. Extrapolating the mesh changes that by +0.01 eV, and extrapolating the basis by −0.39 eV. These steps are numerical, and only their sum is G₀W₀'s gap. The basis's effect was found on a coarse mesh, with cutoffs of up to 390 eV, and carried to these states by a fit on their orbitals. The gap's numerical error is about ±0.11 eV, mostly from the basis. The error of the conduction bottoms' distance is about ±0.12 eV.", "With spin–orbit coupling and the spins along c, the gap is 0.71 eV and the two spins' conduction bottoms lie 0.91 eV apart. The shifts are those of like states in PBEsol+U, at the edges' k-points and others near them in energy. They are found in a fixed potential, so any reordering of the d orbitals is left out. Self-consistent r²SCAN+U was tried first, but didn't finish, or didn't reach this state or find its like levels.", "So narrow a gap in r²SCAN screens too strongly, and one step of GW from it is unreliable.", "The remaining notes are on the crystal's structure and ground state.", "Another structure of this formula, one from our own calculations in space group Imma, lies 30 meV per atom below the crystal."]}, "run_times": {"this_property": ["VASP, G₀W₀@r²SCAN quasiparticle energies with ground states in r²SCAN+U and r²SCAN, 3 runs (14 atoms, 384 bands, 100 eV screening cutoff, spin-polarised): from 4.1 min to 7.2 min (both of those: 4 k-points) on 16 vCPUs (AMD EPYC), summing to 17 min.", "VASP, G₀W₀@r²SCAN quasiparticle energies with ground states in r²SCAN+U and r²SCAN, 2 runs (14 atoms, 4 k-points, spin-polarised): 17 min (1,408 bands, 260 eV screening cutoff) and 1.7 h (2,496 bands, 390 eV screening cutoff) on 32 vCPUs.", "VASP, r²SCAN+U band energies with and without spin–orbit coupling, including ground states in r²SCAN+U and r²SCAN, with its SCF unconverged (14 atoms, 4 k-points, spin-polarised): 17 min on 16 vCPUs (Intel Xeon).", "VASP, PBEsol+U band energies with and without spin–orbit coupling, including ground states in r²SCAN+U, r²SCAN and PBEsol+U (14 atoms, 4 k-points, spin-polarised): 2.6 min on 16 vCPUs (Intel Xeon).", "Together these used 72 vCPU-hours."]}}